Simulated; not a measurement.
{"material": "amorphous Ti₀.₈Ga₀.₂O₁.₆₃N₀.₁₈ on 4H-SiC", "family": "amorphous insulators on GaN and silicon carbide", "design": {"channel": "4H-SiC", "host": "Ti", "guest": "Ga", "share": 0.2, "nitrogen": 0.1}, "what": "one cell of amorphous Ti₀.₈Ga₀.₂O₁.₆₃N₀.₁₈", "formula": "Ga8Ti32N8O64", "method": "Quenched from the melt with the learned potential PET-MAD, which also gave the vibrations, and relaxed with its cell in r²SCAN (our DFT code). The gap with vibrations is from one snapshot, so its difference from the gap at rest is noisy. A gap is at Γ. It passes over one filled level for every 20 anions, and up to as many empty ones that are spread over fewer than ten atoms. The number of empty levels that are passed over is 1 in r²SCAN, 0 in HSE06, and in dielectric-dependent PBE0 0 at rest and 3 in the snapshot. So those four gaps may not all end on the same level. With no empty level passed over in each, and the same filled ones, the gaps would be 2.71, 3.75, 4.07 and 3.69 eV. This cell has a bond between two anions. With no level passed over, filled or empty, its r²SCAN gap is 1.42 eV. Our DFT code is version 0.2.0, and VASP is version 6.6.1, in our patched build r10. PET-MAD gives forces in two ways, as the gradient of its energy and by a quicker direct prediction, which needn't agree with it. This cell was quenched with the gradient, and the glasses in the method's own check against measurements with the direct forces. The optical permittivity is from r²SCAN in VASP.", "check_against_measurements": {"summary": "Barriers for holes were compared with 18 photoemission values from three groups, mostly of simple oxides on GaN. A change of insulator within one group's values was 0.63 eV off, against 1.03 eV for predicting no change, but among the metal oxides alone it was hardly better than predicting no change. Barriers for electrons failed the same check (1.6 eV off, no better than no change), and oxynitrides, the interface's own dipole and the other properties are unchecked.", "properties": {"barrier for holes": {"bar": "missed, with an error in a change of 0.63 eV, where 0.5 was allowed and predicting no change gives 1.03", "least_change_taken_as_resolved": "0.65 eV"}}, "failed": {"barrier for electrons": "an error in a change of 1.63 eV, against a bar of 0.50 and 1.60 for predicting no change"}}, "known_limit": "Against 12 measured cases on GaN and SiC, ten of this method's conduction edges were within about 0.8 eV, as often high as low. MgO's was about 3 eV too low, and that of an oxide of Al and Ti 1.5 eV too high. So a change in the barrier for electrons between insulators was no better than predicting none.", "caveats": ["By our own rule, a cell is partly crystallised if its cations' strongest Bragg peak is over half a perfect crystal's. Glassy ones have 0.15 to 0.4 of it, and some lie between.", "The hybrid's gaps of these glasses can miss those of real films by about 2 eV either way. Silica's is 9.9 eV against a measured 8.9 (Afanas'ev and Stesmans, 2000), and MgO's barriers on GaN are 2.3 eV for holes and 0.1 for electrons, against a measured 1.2 and 2.8 (Supardan and colleagues, 2019)."], "quench_ps": 13.8, "partly_crystallised": false, "density_g_cm3": 3.732, "optical_permittivity_zz": 5.05, "gap_ev": {"r2scan": 2.762, "hse06": 3.752, "dielectric_dependent_pbe0": 4.065, "dielectric_dependent_pbe0_with_vibrations": 3.927}, "cations": {"Ga": {"anions_around": 4.375, "median_bond_angstrom": 1.885}, "Ti": {"anions_around": 5.219, "median_bond_angstrom": 1.913}}, "largest_force_left_ev_angstrom": 0.052, "structure_from_learned_potential": {"lattice_angstrom": [[11.279, 0.0, 0.0], [0.0, 11.279, 0.0], [0.0, 0.0, 11.279]], "sites_fractional": [["Ga", 0.9933, 0.5768, 0.8399], ["O", 0.5995, 0.5567, 0.7579], ["Ti", 0.4586, 0.0556, 0.9372], ["O", 0.486, 0.9266, 0.5035], ["Ti", 0.5584, 0.1824, 0.6054], ["Ti", 0.8565, 0.3322, 0.6852], ["Ga", 0.2961, 0.3796, 0.2662], ["O", 0.2671, 0.7672, 0.0657], ["O", 0.4605, 0.9202, 0.8547], ["N", 0.0446, 0.9416, 0.99], ["O", 0.9694, 0.6273, 0.44], ["Ti", 0.4869, 0.024, 0.377], ["Ti", 0.7555, 0.0686, 0.0334], ["O", 0.9393, 0.209, 0.7683], ["O", 0.6119, 0.1039, 0.9636], ["O", 0.3448, 0.3173, 0.1292], ["O", 0.6404, 0.7503, 0.3801], ["Ti", 0.8058, 0.7793, 0.9773], ["O", 0.0995, 0.1565, 0.5015], ["Ga", 0.7474, 0.0723, 0.7461], ["O", 0.1482, 0.7464, 0.5925], ["O", 0.1102, 0.5262, 0.7238], ["Ga", 0.2549, 0.4502, 0.7337], ["Ti", 0.7085, 0.1603, 0.3329], ["O", 0.8345, 0.0385, 0.8835], ["O", 0.5324, 0.3396, 0.9634], ["O", 0.8101, 0.7804, 0.5505], ["O", 0.9616, 0.4074, 0.0494], ["O", 0.1466, 0.0689, 0.7368], ["O", 0.9078, 0.425, 0.8174], ["Ti", 0.0337, 0.3733, 0.2014], ["Ti", 0.3709, 0.3262, 0.9723], ["O", 0.8904, 0.0879, 0.1348], ["O", 0.2, 0.6944, 0.3518], ["O", 0.633, 0.6943, 0.9605], ["Ti", 0.6736, 0.8404, 0.2251], ["Ti", 0.8537, 0.4241, 0.4221], ["O", 0.7588, 0.3163, 0.3669], ["Ti", 0.8397, 0.5484, 0.1091], ["O", 0.382, 0.4755, 0.362], ["N", 0.2884, 0.45, 0.8962], ["O", 0.6207, 0.9891, 0.2799], ["Ti", 0.9411, 0.2945, 0.9244], ["Ga", 0.5388, 0.7548, 0.5133], ["O", 0.7551, 0.5529, 0.3878], ["O", 0.1241, 0.643, 0.9339], ["Ga", 0.5898, 0.5679, 0.3303], ["Ti", 0.3916, 0.8513, 0.1375], ["Ti", 0.5785, 0.6154, 0.0965], ["Ti", 0.2783, 0.1691, 0.7282], ["O", 0.5877, 0.0511, 0.7128], ["Ti", 0.0446, 0.0822, 0.1158], ["N", 0.696, 0.4704, 0.0967], ["O", 0.4049, 0.9995, 0.0767], ["Ti", 0.0955, 0.7653, 0.0391], ["Ti", 0.1483, 0.9145, 0.6312], ["Ti", 0.062, 0.6181, 0.5911], ["O", 0.823, 0.9773, 0.6403], ["Ti", 0.813, 0.709, 0.412], ["O", 0.2235, 0.9599, 0.4742], ["O", 0.5513, 0.5738, 0.4992], ["O", 0.3941, 0.6762, 0.8486], ["O", 0.1255, 0.0274, 0.2493], ["O", 0.3623, 0.5138, 0.6295], ["N", 0.3494, 0.1798, 0.8797], ["O", 0.6807, 0.1951, 0.1657], ["O", 0.9584, 0.3715, 0.5665], ["O", 0.9979, 0.3434, 0.3635], ["N", 0.5519, 0.7915, 0.6738], ["O", 0.4273, 0.5682, 0.0649], ["O", 0.7653, 0.693, 0.1525], ["O", 0.5192, 0.3338, 0.6329], ["O", 0.3572, 0.1106, 0.34], ["O", 0.3727, 0.8878, 0.2911], ["Ti", 0.5534, 0.7001, 0.8125], ["O", 0.0175, 0.8973, 0.7496], ["O", 0.9217, 0.5057, 0.2486], ["Ti", 0.8665, 0.9482, 0.4788], ["Ti", 0.3222, 0.5608, 0.4833], ["O", 0.0118, 0.9244, 0.5118], ["O", 0.7662, 0.8044, 0.8244], ["O", 0.3971, 0.1186, 0.6315], ["O", 0.7311, 0.9124, 0.0747], ["O", 0.7271, 0.2202, 0.675], ["O", 0.0952, 0.2364, 0.1616], ["O", 0.2209, 0.2823, 0.3752], ["O", 0.8322, 0.0867, 0.3987], ["O", 0.8371, 0.8467, 0.3316], ["O", 0.7504, 0.4349, 0.5912], ["O", 0.2137, 0.3057, 0.6592], ["Ti", 0.4624, 0.9305, 0.6866], ["Ti", 0.2006, 0.0972, 0.3743], ["O", 0.7928, 0.2539, 0.9668], ["N", 0.5383, 0.7729, 0.1592], ["O", 0.0483, 0.168, 0.9554], ["N", 0.5828, 0.153, 0.4437], ["Ti", 0.3063, 0.6072, 0.9577], ["O", 0.159, 0.4778, 0.2258], ["Ti", 0.112, 0.3109, 0.4965], ["Ti", 0.5927, 0.4762, 0.6211], ["Ti", 0.0107, 0.0446, 0.8377], ["Ga", 0.8737, 0.8191, 0.7043], ["N", 0.9579, 0.8543, 0.9924], ["O", 0.9421, 0.663, 0.7048], ["O", 0.8851, 0.6239, 0.9638], ["O", 0.3806, 0.7181, 0.4812], ["Ga", 0.2811, 0.8238, 0.4093], ["O", 0.0398, 0.7018, 0.1789], ["O", 0.2976, 0.8991, 0.6835], ["Ti", 0.6617, 0.315, 0.0507], ["Ti", 0.0777, 0.6106, 0.3033], ["O", 0.1621, 0.5048, 0.4937]]}, "structure_after_r2scan": {"lattice_angstrom": [[11.185, 0.056, -0.23], [0.056, 11.391, -0.072], [-0.23, -0.072, 11.269]], "sites_fractional": [["Ga", 0.9982, 0.5706, 0.8293], ["O", 0.5661, 0.5774, 0.773], ["Ti", 0.4561, 0.0368, 0.9419], ["O", 0.4909, 0.9304, 0.4972], ["Ti", 0.5573, 0.1925, 0.5973], ["Ti", 0.8458, 0.3448, 0.6784], ["Ga", 0.2973, 0.3606, 0.2719], ["O", 0.2579, 0.7384, 0.0763], ["O", 0.4895, 0.911, 0.8476], ["N", 0.0309, 0.9559, 0.9922], ["O", 0.9752, 0.6359, 0.4439], ["Ti", 0.4858, 0.026, 0.3665], ["Ti", 0.7592, 0.0634, 0.0255], ["O", 0.9098, 0.2055, 0.7748], ["O", 0.6004, 0.0934, 0.9932], ["O", 0.3406, 0.311, 0.1272], ["O", 0.6395, 0.7485, 0.3778], ["Ti", 0.8076, 0.7763, 0.9737], ["O", 0.0889, 0.1455, 0.4949], ["Ga", 0.7644, 0.0929, 0.7308], ["O", 0.1686, 0.7642, 0.6095], ["O", 0.1235, 0.5244, 0.7048], ["Ga", 0.2618, 0.4341, 0.728], ["Ti", 0.704, 0.169, 0.3365], ["O", 0.8244, 0.0338, 0.8796], ["O", 0.5287, 0.3343, 0.9658], ["O", 0.8115, 0.7862, 0.5526], ["O", 0.9604, 0.4037, 0.054], ["O", 0.1245, 0.0811, 0.7334], ["O", 0.928, 0.4212, 0.8169], ["Ti", 0.0376, 0.368, 0.2046], ["Ti", 0.3694, 0.3122, 0.9717], ["O", 0.8793, 0.0988, 0.1423], ["O", 0.1633, 0.7376, 0.3231], ["O", 0.6361, 0.7076, 0.9554], ["Ti", 0.679, 0.845, 0.2216], ["Ti", 0.8662, 0.4229, 0.4113], ["O", 0.7578, 0.3171, 0.3885], ["Ti", 0.8542, 0.5528, 0.1097], ["O", 0.3926, 0.4584, 0.361], ["N", 0.2989, 0.4404, 0.8905], ["O", 0.6201, 0.9916, 0.2735], ["Ti", 0.9328, 0.2932, 0.9268], ["Ga", 0.5337, 0.7592, 0.504], ["O", 0.7592, 0.5517, 0.4096], ["O", 0.1267, 0.6191, 0.9306], ["Ga", 0.5949, 0.5594, 0.3321], ["Ti", 0.386, 0.8323, 0.139], ["Ti", 0.5929, 0.6195, 0.0876], ["Ti", 0.2815, 0.1419, 0.7231], ["O", 0.5993, 0.0624, 0.7077], ["Ti", 0.0361, 0.0807, 0.1215], ["N", 0.7066, 0.4796, 0.0838], ["O", 0.3826, 0.9717, 0.0626], ["Ti", 0.0886, 0.7293, 0.0481], ["Ti", 0.1411, 0.9276, 0.6383], ["Ti", 0.0815, 0.6349, 0.5915], ["O", 0.8315, 0.9799, 0.6389], ["Ti", 0.8104, 0.7093, 0.4174], ["O", 0.2305, 0.9667, 0.4749], ["O", 0.5432, 0.5757, 0.5032], ["O", 0.3708, 0.6923, 0.8487], ["O", 0.1137, 0.016, 0.2534], ["O", 0.3703, 0.5042, 0.6317], ["N", 0.3541, 0.163, 0.8742], ["O", 0.6684, 0.225, 0.1834], ["O", 0.9513, 0.3763, 0.5629], ["O", 0.0071, 0.334, 0.3648], ["N", 0.5381, 0.795, 0.6657], ["O", 0.4404, 0.5725, 0.0558], ["O", 0.7687, 0.6914, 0.1519], ["O", 0.5218, 0.337, 0.6464], ["O", 0.3509, 0.1035, 0.3172], ["O", 0.3726, 0.8807, 0.2885], ["Ti", 0.5294, 0.7292, 0.8172], ["O", 0.0239, 0.8967, 0.7562], ["O", 0.9132, 0.4876, 0.2581], ["Ti", 0.8677, 0.9493, 0.4774], ["Ti", 0.3496, 0.5534, 0.4806], ["O", 0.0183, 0.9235, 0.5171], ["O", 0.7771, 0.8063, 0.8229], ["O", 0.4054, 0.1266, 0.6164], ["O", 0.7438, 0.9073, 0.0734], ["O", 0.7304, 0.225, 0.6396], ["O", 0.1017, 0.2295, 0.1724], ["O", 0.2291, 0.2737, 0.3928], ["O", 0.829, 0.0834, 0.4023], ["O", 0.8379, 0.8447, 0.3341], ["O", 0.7347, 0.4549, 0.6475], ["O", 0.2148, 0.2915, 0.6559], ["Ti", 0.474, 0.9497, 0.6763], ["Ti", 0.1995, 0.0928, 0.3701], ["O", 0.7834, 0.2487, 0.9706], ["N", 0.5433, 0.7758, 0.1552], ["O", 0.0415, 0.1728, 0.9603], ["N", 0.5722, 0.1588, 0.4317], ["Ti", 0.3089, 0.5992, 0.9534], ["O", 0.1638, 0.468, 0.2367], ["Ti", 0.1103, 0.2931, 0.5034], ["Ti", 0.57, 0.4893, 0.6438], ["Ti", 0.0038, 0.0459, 0.8452], ["Ga", 0.8801, 0.8217, 0.7052], ["N", 0.9795, 0.8487, 0.0006], ["O", 0.9572, 0.669, 0.7015], ["O", 0.8941, 0.629, 0.9601], ["O", 0.3735, 0.7156, 0.4612], ["Ga", 0.2716, 0.8297, 0.4028], ["O", 0.0184, 0.6485, 0.1655], ["O", 0.3023, 0.9606, 0.7009], ["Ti", 0.6625, 0.3226, 0.0566], ["Ti", 0.0845, 0.6076, 0.3181], ["O", 0.1804, 0.5467, 0.4699]]}, "run_times": ["r²SCAN and HSE06 on the channel's crystal in our DFT code (8 atoms): 8 s on 16 vCPUs (Intel Xeon).", "melt and quench of the insulator on the channel with PET-MAD, 10 runs (278 atoms): 1,010 to 2,592 s each on 16 vCPUs (AMD EPYC).", "r²SCAN relaxation of the stack in our DFT code, 10 runs (374 atoms): 169 to 728 s each on 16 vCPUs (Intel Xeon).", "melt, quench and vibrations of the glass with PET-MAD, on its energy's gradient, 6 runs (112 atoms): 4,351 to 4,649 s each on 4 vCPUs (AMD EPYC).", "r²SCAN relaxation of the glass in our DFT code, 6 runs (112 atoms): 147 to 460 s each on 16 vCPUs (AMD EPYC, Intel Xeon).", "levels of the glass in our DFT code, once with HSE06 and twice with dielectric-dependent PBE0, 6 runs (112 atoms): 397 to 775 s each on 16 vCPUs (AMD EPYC, Intel Xeon).", "r²SCAN bands of the glass on 2×2×2 k-points in our DFT code (112 atoms): 45 s on 16 vCPUs (Intel Xeon)."]}